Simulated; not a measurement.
{"series": "Al in the voids of amorphous equal alloys of Ru", "what_changes": "the other metal", "about": "These values are gathered from the members' own records, and the series may have further members that aren't given here. A pair of members is compared in the methods that have both. The methods disagree on it if two put it in opposite orders, each by more than any stated margin, and it's otherwise too close to tell if one is within that margin. Signs are counted likewise. A percentage is null where the mean size is within the margin. Agreement between methods doesn't show that they're right.", "quantities": [{"quantity": "the mean solution energy of an extra atom that was put into a void, against its element, in eV", "methods_and_checks": ["Plane-wave PAW DFT, on paths that a learned potential proposed, in cells of 100 to 120 atoms that learned potentials quenched. The other methods are single points on them, and PBEsol's and RPBE's are scaled to their own volumes. This missed its check. In 16 scored cases in glasses of metals alone, the main method's mean barrier was on average 48% from the measured activation energy of diffusion (Hahn et al., 1987; Dörner and Mehrer, 1991; Sharma et al., 1994; Faupel et al., 2003; Rigoni et al., 2024), and too low in all, where our mark was 20%. So these single hops' barriers and rates shouldn't be taken for those of long-range diffusion. Changes between guests in one glass were off by a mean of 0.18 eV, or 65% of their measured size, and 8 of the 8 over 0.3 eV had the right sign. Ag's mean barrier in CuZr was 32% over a doubtful measurement that we had set aside beforehand. No solution energy was checked. Sites differ, so in nitrides and carbides a case's mean solution energy has a standard error of about 0.24 eV (34% of its typical size), and its mean barrier one of 0.23 eV (18%). In other hosts those are 0.16 eV (26%) and 0.18 eV (16%)."], "members": [{"member": "amorphous Ru₅₀Ti₅₀", "note": "5 of 6 places gave a value. In 3 of 6 places it took a host atom's site.", "PBEsol": -0.63, "RPBE": -0.59}, {"member": "amorphous Ru₅₀Zr₅₀", "note": "In 1 of 6 places it took a host atom's site.", "r²SCAN": -0.75, "PBEsol": -0.78, "RPBE": -0.74}, {"member": "amorphous Ru₅₀Ta₅₀", "note": "In 1 of 6 places it took a host atom's site.", "r²SCAN": -0.41, "PBEsol": -0.34, "RPBE": -0.36}]}, {"quantity": "the mean barrier of the lowest single hop that was found from where it came to rest, in eV", "methods_and_checks": ["Plane-wave PAW DFT, on paths that a learned potential proposed, in cells of 100 to 120 atoms that learned potentials quenched. The other methods are single points on them, and PBEsol's and RPBE's are scaled to their own volumes. This missed its check. In 16 scored cases in glasses of metals alone, the main method's mean barrier was on average 48% from the measured activation energy of diffusion (Hahn et al., 1987; Dörner and Mehrer, 1991; Sharma et al., 1994; Faupel et al., 2003; Rigoni et al., 2024), and too low in all, where our mark was 20%. So these single hops' barriers and rates shouldn't be taken for those of long-range diffusion. Changes between guests in one glass were off by a mean of 0.18 eV, or 65% of their measured size, and 8 of the 8 over 0.3 eV had the right sign. Ag's mean barrier in CuZr was 32% over a doubtful measurement that we had set aside beforehand. No solution energy was checked. Sites differ, so in nitrides and carbides a case's mean solution energy has a standard error of about 0.24 eV (34% of its typical size), and its mean barrier one of 0.23 eV (18%). In other hosts those are 0.16 eV (26%) and 0.18 eV (16%)."], "members": [{"member": "amorphous Ru₅₀Ti₅₀", "note": "5 of 6 places gave a value. In 3 of 6 places it took a host atom's site.", "r²SCAN": 1.34, "PBEsol": 1.35, "RPBE": 1.25}, {"member": "amorphous Ru₅₀Zr₅₀", "note": "In 1 of 6 places it took a host atom's site.", "r²SCAN": 1.08, "PBEsol": 1.11, "RPBE": 1.04}, {"member": "amorphous Ru₅₀Ta₅₀", "note": "In 1 of 6 places it took a host atom's site.", "r²SCAN": 1.37, "PBEsol": 1.33, "RPBE": 1.24}], "agreement": {"margin": 0.05, "all methods": {"on_each_member's_sign": {"agree": 3, "disagree": 0}, "on_each_pair's_order": {"agree": 2, "disagree": 0, "too_close_to_tell": 1}}, "PBEsol against r²SCAN": {"on_each_member's_sign": {"agree": 3, "disagree": 0}, "on_each_pair's_order": {"agree": 2, "disagree": 0, "too_close_to_tell": 1}, "mean_difference": 0.0, "mean_absolute_difference_as_percent_of_the_mean_size": 2.1, "mean_absolute_difference_in_changes_between_members_as_percent_of_their_mean_size": 24.1}, "RPBE against r²SCAN": {"on_each_member's_sign": {"agree": 3, "disagree": 0}, "on_each_pair's_order": {"agree": 2, "disagree": 0, "too_close_to_tell": 1}, "mean_difference": -0.0867, "mean_absolute_difference_as_percent_of_the_mean_size": 6.9, "mean_absolute_difference_in_changes_between_members_as_percent_of_their_mean_size": 31.0}}}, {"quantity": "the mean energy at that hop's top, against the guest's element, in eV", "methods_and_checks": ["Plane-wave PAW DFT, on paths that a learned potential proposed, in cells of 100 to 120 atoms that learned potentials quenched. The other methods are single points on them, and PBEsol's and RPBE's are scaled to their own volumes. This missed its check. In 16 scored cases in glasses of metals alone, the main method's mean barrier was on average 48% from the measured activation energy of diffusion (Hahn et al., 1987; Dörner and Mehrer, 1991; Sharma et al., 1994; Faupel et al., 2003; Rigoni et al., 2024), and too low in all, where our mark was 20%. So these single hops' barriers and rates shouldn't be taken for those of long-range diffusion. Changes between guests in one glass were off by a mean of 0.18 eV, or 65% of their measured size, and 8 of the 8 over 0.3 eV had the right sign. Ag's mean barrier in CuZr was 32% over a doubtful measurement that we had set aside beforehand. No solution energy was checked. Sites differ, so in nitrides and carbides a case's mean solution energy has a standard error of about 0.24 eV (34% of its typical size), and its mean barrier one of 0.23 eV (18%). In other hosts those are 0.16 eV (26%) and 0.18 eV (16%)."], "members": [{"member": "amorphous Ru₅₀Ti₅₀", "note": "5 of 6 places gave a value. In 3 of 6 places it took a host atom's site.", "r²SCAN": 0.73, "PBEsol": 0.72, "RPBE": 0.66}, {"member": "amorphous Ru₅₀Zr₅₀", "note": "In 1 of 6 places it took a host atom's site.", "r²SCAN": 0.33, "PBEsol": 0.33, "RPBE": 0.3}, {"member": "amorphous Ru₅₀Ta₅₀", "note": "In 1 of 6 places it took a host atom's site.", "r²SCAN": 0.97, "PBEsol": 0.99, "RPBE": 0.88}], "agreement": {"margin": 0.05, "all methods": {"on_each_member's_sign": {"agree": 3, "disagree": 0}, "on_each_pair's_order": {"agree": 3, "disagree": 0}}, "PBEsol against r²SCAN": {"on_each_member's_sign": {"agree": 3, "disagree": 0}, "on_each_pair's_order": {"agree": 3, "disagree": 0}, "mean_difference": 0.00333, "mean_absolute_difference_as_percent_of_the_mean_size": 1.5, "mean_absolute_difference_in_changes_between_members_as_percent_of_their_mean_size": 4.7}, "RPBE against r²SCAN": {"on_each_member's_sign": {"agree": 3, "disagree": 0}, "on_each_pair's_order": {"agree": 3, "disagree": 0}, "mean_difference": -0.0633, "mean_absolute_difference_as_percent_of_the_mean_size": 9.4, "mean_absolute_difference_in_changes_between_members_as_percent_of_their_mean_size": 9.4}}}]}